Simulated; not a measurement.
{"title": "Ti dissolved in WC", "series": ["Guests in WC, between the sites", "Guests in WC, on the W site", "Ti in conducting carbides, between the sites", "Ti in conducting carbides, on a metal's site"], "method": "Plane-wave PAW DFT in our DFT code, in a neutral periodic cell of the ideal crystal, of fixed size, at 0 K, with no zero-point energy or spin–orbit coupling. The learned potential PET-OMat-S 1.0 proposed starting structures, and gives none of the values. r²SCAN relaxed them with quicker settings: a 2×2×2 k-mesh, a smearing of 0.2 eV, coarser grids, larger cores for a host's late metals, and plane waves that fade out around 390 eV. r²SCAN's energies are single points at those structures, on a 6×6×6 mesh (interpolated from a coarser one) with that cutoff at 390 eV and a search for lower electronic and magnetic states, and are extrapolated from a smearing of 0.1 eV to none. PBEsol, RPBE and optB86b-vdW gave single points on the coarse mesh, with spin only where r²SCAN has moments and with those structures stretched to each one's own lattice, and take r²SCAN's correction for the mesh.", "definitions": "A solution energy is that of putting one guest atom in the crystal, and is positive where that costs energy. The guest comes from hexagonal close-packed Ti. A removed host atom goes to a reservoir at either of two limits. Each is where the host meets that pure element (body-centred cubic W; diamond) or, if that comes first, where the other element's vacancies cost nothing. Each method has its own limits, which are named as in r²SCAN. These are outer bounds, which ignore antisites, the host's other compounds and any that the guest would form. A relaxation volume is by how much the defect would swell the crystal at a fixed shape (which the bulk modulus also assumes), from the cell's pressure. The strain energy is roughly what that swelling would take off the solution energy, and hasn't been taken off. A route's highest saddle includes the making of any vacancy, and so is its activation energy in equilibrium, along its easiest direction. Routes and sites that aren't listed aren't compared, and may be lower.", "known_errors": "These solution energies haven't been checked against measurements. Interstitials' barriers in compounds haven't been checked against measurements. In compounds, activation energies were on average 51% off the measured ones, and 9 of 10 were too high. That misses our mark for the values. In tests, a final mesh 1.6 times as dense moved 9 solution energies by 0.03 eV on average (0.9% of their size, and 0.06 eV at most). Cells of twice the size moved 15 solution energies by 0.05 eV on average (1.4% of their size, and 0.19 eV at most). VASP in our DFT code's place moved 9 solution energies by 0.01 eV on average (0.3% of their size, and 0.03 eV at most).", "doubts": ["Some of these results are doubtful; see the notes after them."], "host": {"name": "WC", "structure": "WC type", "space_group": "P-6m2 (187)", "r²SCAN lattice constants, Å": [2.913, 2.913, 2.836], "r²SCAN bulk modulus, GPa": 404, "supercell": "128 sites, at least 11.34 Å from their images", "formation energy, eV per atom": {"r²SCAN": -0.23, "PBEsol": -0.25, "RPBE": -0.2, "optB86b-vdW": -0.25}, "r²SCAN mean Bader charges, e": {"W": 1.49, "C": -1.49}, "r²SCAN chemical potentials, in eV from the pure elements'": {"W-rich": {"W": 0.0, "C": -0.46}, "C-rich": {"W": -0.46, "C": 0.0}}}, "sites": {"on the W site": {"solution energy, eV": {"against pure W": {"r²SCAN": 0.11, "PBEsol": 0.16, "RPBE": 0.16, "optB86b-vdW": 0.07}, "W-rich": {"r²SCAN": 0.11, "PBEsol": 0.16, "RPBE": 0.16, "optB86b-vdW": 0.07}, "C-rich": {"r²SCAN": -0.36, "PBEsol": -0.33, "RPBE": -0.25, "optB86b-vdW": -0.42}}, "agreement": "r²SCAN, PBEsol, RPBE and optB86b-vdW put its value against pure W from 0.07 to 0.16 eV, a spread of 82% of r²SCAN's value.", "in r²SCAN": {"guest's nearest atoms' distances, Å": {"C": [2.23, 2.23, 2.23, 2.23, 2.23, 2.23], "W": [2.82, 2.82]}, "guest's Bader charge, e": 1.65, "guest's Bader volume, Å³": 8.0, "guest's moment, μB": 0.0, "relaxation volume, Å³": 0.0, "those distances in the perfect crystal, Å": {"C": [2.2, 2.2, 2.2, 2.2, 2.2, 2.2], "W": [2.84, 2.84]}, "guest's distance from the site, Å": 0.0, "largest move of a host atom, Å": 0.03, "strain energy of the fixed cell, eV": 0.0, "atoms around the guest (x y z from it, Å)": "C -1.47 -0.85 1.44; C -1.47 -0.85 -1.44; C 0.00 1.69 1.44; C 0.00 1.69 -1.44; C 1.47 -0.85 1.44; C 1.47 -0.85 -1.44; W 0.00 0.00 2.82; W 0.00 0.00 -2.82; W -2.91 0.00 0.00; W -1.45 2.52 0.00; W -1.46 -2.52 0.00; W 1.45 2.52 0.00; W 1.46 -2.52 0.00; W 2.91 0.00 0.00"}}, "added, as an interstitial": {"solution energy, eV": {"r²SCAN": 9.65, "PBEsol": 9.19, "RPBE": 9.35, "optB86b-vdW": 9.21}, "agreement": "r²SCAN, PBEsol, RPBE and optB86b-vdW put it from 9.19 to 9.65 eV, a spread of 5% of r²SCAN's value.", "in r²SCAN": {"form": "The guest lies off the sites, 0.87 Å from the nearest. Empty or shared site: C (0.9 Å from the guest). An atom of C (2.1 Å from the guest) lies off the sites, 1.59 Å from an atom of C.", "guest's nearest atoms' distances, Å": {"C": [2.08, 2.22, 2.23], "W": [2.28, 2.28, 2.32, 2.32]}, "guest's Bader charge, e": 0.86, "guest's Bader volume, Å³": 8.2, "guest's moment, μB": 0.0, "relaxation volume, Å³": 15.9, "atoms around the guest (x y z from it, Å)": "C 1.49 -1.45 0.00; C -1.50 1.64 0.00; C 1.49 1.66 0.00; W -1.67 -0.02 -1.54; W -1.67 -0.02 1.54; W 1.68 0.05 -1.59; W 1.68 0.05 1.59; W -0.01 2.49 -1.42; W -0.01 2.49 1.42; W -0.01 -2.54 -1.42; W -0.01 -2.54 1.42; C -0.01 -0.86 -2.83; C -0.01 -0.86 2.83; C -2.99 -0.88 0.00; C 2.98 -0.92 0.00", "strain energy of the fixed cell, eV": 0.24}}}, "compared": {"W-rich": {"lowest of these sites": {"r²SCAN": "W site", "PBEsol": "W site", "RPBE": "W site", "optB86b-vdW": "W site"}, "each route's highest saddle over the guest on its lowest site, eV": {"as an interstitial": {"r²SCAN": 11.35, "PBEsol": 10.74, "RPBE": 10.9, "optB86b-vdW": 10.86}, "by W vacancies": {"r²SCAN": 9.96, "PBEsol": 10.25, "RPBE": 9.43, "optB86b-vdW": 9.96}}, "lowest of these routes": {"r²SCAN": "by W vacancies", "PBEsol": "by W vacancies", "RPBE": "by W vacancies", "optB86b-vdW": "by W vacancies"}}, "C-rich": {"lowest of these sites": {"r²SCAN": "W site", "PBEsol": "W site", "RPBE": "W site", "optB86b-vdW": "W site"}, "each route's highest saddle over the guest on its lowest site, eV": {"as an interstitial": {"r²SCAN": 11.81, "PBEsol": 11.23, "RPBE": 11.3, "optB86b-vdW": 11.35}, "by W vacancies": {"r²SCAN": 9.5, "PBEsol": 9.76, "RPBE": 9.03, "optB86b-vdW": 9.47}}, "lowest of these routes": {"r²SCAN": "by W vacancies", "PBEsol": "by W vacancies", "RPBE": "by W vacancies", "optB86b-vdW": "by W vacancies"}}}, "notes_on_the_results": {"doubts": ["In r²SCAN the guest and a vacancy on the W sites still attract by 0.21 eV when 5.05 Å apart. If that comes from the cell's size, that site's solution, binding and activation energies are off by up to as much.", "The route by W vacancies has doubts, which its own record lists."]}, "run_times": ["r²SCAN relaxation of the perfect supercell, in our DFT code (128 atoms): 47 s on 16 vCPUs (AMD EPYC).", "r²SCAN single points at the full cutoff, on the fine mesh with a search for lower electronic states, and on the coarse mesh, in our DFT code, 5 runs (128 to 129 atoms): 508 to 4,815 s each on 16 vCPUs (AMD EPYC, Intel Xeon).", "single points in PBEsol, RPBE, optB86b-vdW, in our DFT code, 3 runs (128 to 129 atoms): 96 to 5,787 s each on 8 vCPUs (AMD EPYC, Intel Xeon).", "relaxations of a reference crystal or molecule in each functional, in our DFT code, 8 runs (1 to 8 atoms): 4 to 17 s each on 8 vCPUs (AMD EPYC).", "a search for single sites' forms with the learned potential PET-OMat-S 1.0, which only proposes structures (128 atoms): 72 s on 4 vCPUs (AMD EPYC).", "r²SCAN relaxations of one site, in our DFT code (128 atoms): 210 s on 8 vCPUs (AMD EPYC).", "a search for forms and paths with the learned potential PET-OMat-S 1.0, which only proposes structures (129 atoms): 650 s on 8 vCPUs (Intel Xeon).", "a stretch of the search for the lowest path, which is many r²SCAN relaxations and elastic bands, in our DFT code, 10 runs (129 atoms): 4 to 10,047 s each on 16 vCPUs (AMD EPYC, Intel Xeon).", "single points in HSE06, in our DFT code (129 atoms): 78 s on one H100."]}